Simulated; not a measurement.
{"formula": "Ag2ZnBr4", "space_group": "I-42m", "property": "band gap under pressure", "method": {"name": "r²SCAN+rVV10, from cells of slightly less and more volume with the shape and atoms relaxed, at 0 K", "program": "dft", "known_error": "In our tests of r²SCAN on nine mostly stiff crystals without moments, the gap's dE/d ln V was on average 1.0 eV from the measured one and its dE/dP 7 meV per GPa, though a soft crystal's error per GPa can be many times that."}, "notes": ["The remaining notes are on the crystal's structure and ground state.", "r²SCAN+rVV10 puts Cu's and Ag's filled d levels too high, so such a compound's gap is typically 1 to 2 eV too narrow, and can close."], "values": {"gap_slope_with_pressure_meV_per_GPa": -120, "gap_slope_with_log_volume_eV": 1.77, "least_direct_gap_slope_with_log_volume_eV": 1.77, "hydrostatic_bulk_modulus_GPa": 14.8}, "structure": {"cell": {"a": 5.915, "c": 11.648}, "sites": [["Ag", "4d", 0, 0.5, 0.25], ["Zn", "2a", 0, 0, 0], ["Br", "8i", 0.2481, 0.2481, 0.1064]], "relaxed_in": "r²SCAN+rVV10", "starting_structure": "a calculated one, made by putting other elements into a structure from the Materials Project or the Crystallography Open Database and relaxing it with the learned potential PET-OMat"}, "ground_state": {"method": "r²SCAN+rVV10", "program": "dft", "energy_above_hull_meV_per_atom": 43, "band_gap_eV": 2.31, "magnetic_order": "none"}, "notes_on_the_results": {"notes": ["With 2% less and more volume (steps of 0.02 in ln V), and the shape and atoms relaxed, the pressure changes by +0.30 and −0.29 GPa, which is a bulk modulus of 14.8 GPa. Each 1% of volume changes a by 0.81% and c by −0.63%.", "The r²SCAN+rVV10 gap changes by −35 meV when squeezed and by +36 meV when stretched, so dE/d ln V is 1.77 eV and dE/dP is −119.7 meV per GPa.", "The gap stays direct, so the least direct gap has nearly the same slope.", "The remaining notes are on the crystal's structure and ground state.", "Another structure of this formula, one built by analogy with a form of Ag₂ZnI₄, in space group Pmn2_1, lies 9 meV per atom below the crystal."]}, "run_times": {"this_property": ["r²SCAN+rVV10 relaxation in a fixed cell, 7 runs (7 atoms, 200 k-points): from 5 s (1 step) to 12 s (4 steps) on 16 vCPUs (Intel Xeon), summing to 52 s.", "r²SCAN+rVV10 single point with band energies, 3 runs (7 atoms, 75 k-points, bands at 37 k-points): 16 s each on 4 vCPUs (Intel Xeon), summing to 48 s.", "Together these used 17 vCPU-minutes."]}}